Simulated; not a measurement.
{"material": "AlN with Zn on 25% of the cation sites and Zr on 25% of the cation sites, stress-free", "series": ["AlN with 12 X on cation sites and 12 Zr on cation sites, in a cell of 48 formula units, stress-free: the element X changes", "AlN with 12 Zn on cation sites and 12 X on cation sites, in a cell of 48 formula units, stress-free: the element X changes", "AlN with n Zn on cation sites and n Zr on cation sites, in a cell of 48 formula units, stress-free: the number n changes"], "method": "Plane-wave PAW DFT in our DFT code, with static nuclei, in a neutral periodic cell of 48 formula units, Al24Zn12Zr12N48. Structures were searched with the learned potential PET-MAD, which also proposed the steps, and relaxed on r²SCAN+rVV10's forces at the k-point (¼, ¼, ¼). Values in r²SCAN, PBEsol and LDA are each relaxed again in that functional, on its own lattice, and HSE06's are single points on the r²SCAN+rVV10 structures. Energies, gaps and charges are taken on four k-points that include Γ, after a search for lower electronic states, which also tries spin in the main method, and in the others if the gap is narrow. A gap is between the last filled and the first empty level there, a defect's included. The smooth cutoff is centred at 570 eV, or 510 eV in HSE06. The cell's size and c/a are free, and it keeps its hexagonal shape. The cations are in one fixed quasi-random arrangement. Coordinations are Hoppe's effective ones, with their weighted bond lengths. The dopants' and vacancies' sites aren't searched again in the reversed state, so it can differ in energy. Uniform reversal is a climbing elastic band on which the columns of atoms along c are held in step. The atoms are otherwise free. A barrier is its top over the starting state. That top wasn't tested for a second unstable direction, so a lower way may lie beside it. The polarisation is half the charge that a reversal moves along c, by Berry phases. Those phases, and the images' and the reversed state's energies, are at (¼, ¼, ¼). The steepest slope is the field along c at which the band's own path would run downhill throughout. Nothing is relaxed in a field, so it only estimates the intrinsic coercive field. Real films switch by nuclei and moving walls, at lower fields. The free path holds no atoms, and its barrier depends on the cell's size. It was searched with PET-MAD, on which its way between the saddles rests. The other methods have only the saddle that is highest in the main one.", "known_errors": ["The checks against measurements give mean differences, for r²SCAN+rVV10 unless another method is named. Our marks were set beforehand. A value's is in brackets, and changes between compositions or stresses have to be within 50% of their size, with 80% going the right way.", "The polarisation, against the remanent one of AlScN, AlBN, AlYN, AlGdN, GaScN and ZnMgO films: 7% off on 15 values (mark 10%); the changes are 37% off; 6 of 6 go the right way. This met our marks.", "The steepest slope of a uniform reversal's energy against its polarisation, in stress-free cells, against alloy films' coercive fields: 4.0 times as large on 9 values (mark 50%). This missed our marks. In clamped AlScN it's 6 times. Films switch by nuclei and moving walls.", "That slope's relative changes, against those of coercive fields: the changes are 39% off; 12 of 14 go the right way. This met our marks.", "Barriers have no measured values. Other dopants weren't checked, nor the effects of vacancies.", "VASP's r²SCAN+rVV10 differs by 1% on 6 barriers (of 228 meV per formula unit on average).", "In undoped crystals, on 24 barriers (of 409 meV per formula unit on average), the differences from the RPA are 3% for r²SCAN+rVV10, 4% for r²SCAN, 8% for PBEsol, 4% for LDA and 2% for HSE06.", "The free path is searched twice, the second time harder, and the lower sound one is kept. ", "Our DFT code warns that the Berry phases' mesh is coarse, but 2×2×4 k-points changed 7 polarisations by 0.2% at most.", "Another quasi-random arrangement of the dopants changed 12 uniform barriers by 4% on average, and 19 meV per formula unit at most."], "starting_state": {"r²SCAN+rVV10": {"a_A": 3.287, "c_A": 5.063, "c_over_a": 1.54, "mean_u": 0.3939, "least_and_most_buckling_of_a_column_A": [0.3, 0.67], "volume_per_cation_site_A3": 23.7, "by_element": {"Al": {"coordination": 3.9, "bond_A": 1.901, "bader_charge_e": 2.49}, "Zn": {"coordination": 3.8, "bond_A": 2.038, "bader_charge_e": 1.09}, "Zr": {"coordination": 4.0, "bond_A": 2.074, "bader_charge_e": 2.3}, "N": {"coordination": 3.8, "bond_A": 1.966, "bader_charge_e": -2.09}}}, "gap_eV": {"r²SCAN+rVV10": 1.98, "HSE06": 2.75}}, "uniform_reversal": {"by the layered hexagonal structure": {"motion": "Each buckled layer flattens, and buckles the other way.", "barrier_meV_per_formula_unit": {"r²SCAN+rVV10": 124.3, "r²SCAN": 132.8, "PBEsol": 94.8, "LDA": 94.7, "HSE06": 118.2}, "polarisation_uC_per_cm2": {"r²SCAN+rVV10": 108.3, "r²SCAN": 108.7, "PBEsol": 106.6, "LDA": 107.2}, "steepest_slope_as_a_field_there_and_back_MV_per_cm": {"r²SCAN+rVV10": [15.2, 15.8], "r²SCAN": [15.9, 16.9], "PBEsol": [12.1, 12.8], "LDA": [12.5, 13.0]}, "reversed_state's_energy_meV_per_formula_unit": {"r²SCAN+rVV10": -4.3, "r²SCAN": -4.4, "PBEsol": -4.2, "LDA": -4.1}, "r²SCAN+rVV10": {"anions'_mean_travel_against_the_cations_A": 1.085, "effective_charge_of_an_anion_over_that_travel_e": -2.95, "images": {"charge_switched_uC_per_cm2": [0.0, 7.7, 18.0, 32.1, 51.6, 77.1, 106.6, 141.1, 167.5, 186.5, 199.8, 209.4, 216.6], "energy_meV_per_formula_unit": [0.0, 6.8, 27.3, 58.4, 91.8, 116.4, 124.6, 114.3, 87.7, 54.3, 23.9, 3.1, -4.3], "largest_force_left_eV_per_A": 0.07}}, "top": {"r²SCAN+rVV10": {"a_A": 3.451, "c_A": 4.424, "c_over_a": 1.282, "mean_u": 0.4994, "least_and_most_buckling_of_a_column_A": [-0.02, 0.02], "volume_per_cation_site_A3": 22.82, "by_element": {"Al": {"coordination": 4.3, "bond_A": 1.959, "bader_charge_e": 2.51}, "Zn": {"coordination": 4.1, "bond_A": 2.08, "bader_charge_e": 1.12}, "Zr": {"coordination": 4.6, "bond_A": 2.107, "bader_charge_e": 2.31}, "N": {"coordination": 4.2, "bond_A": 2.018, "bader_charge_e": -2.11}}}, "gap_eV": {"r²SCAN+rVV10": 1.1, "HSE06": 1.84}}}}, "lowest_free_path_found": {"search": "PET-MAD relaxed 10 paths, towards 1 reversed state. The one that was kept, by its r²SCAN+rVV10 top, began as the route by the layered hexagonal structure, taken by single columns. It has 15 high summits in PET-MAD, of which r²SCAN+rVV10 refined 1.", "barrier_meV_per_formula_unit": {"r²SCAN+rVV10": 61.3, "r²SCAN": 57.4, "PBEsol": 56.0, "LDA": 59.9, "HSE06": 54.2}, "r²SCAN+rVV10": {"barrier_eV_per_cell": 2.94, "barrier_over_the_lowest_uniform_one": 0.49, "columns_at_the_top": {"under a fifth of the way": 8, "on their way": 2, "over four fifths of the way": 14}}, "top": {"r²SCAN+rVV10": {"a_A": 3.304, "c_A": 5.094, "c_over_a": 1.542, "mean_u": 0.5242, "least_and_most_buckling_of_a_column_A": [-0.66, 0.69], "volume_per_cation_site_A3": 24.09, "by_element": {"Al": {"coordination": 3.9, "bond_A": 1.9, "bader_charge_e": 2.5}, "Zn": {"coordination": 3.7, "bond_A": 2.035, "bader_charge_e": 1.08}, "Zr": {"coordination": 4.0, "bond_A": 2.073, "bader_charge_e": 2.29}, "N": {"coordination": 3.7, "bond_A": 1.964, "bader_charge_e": -2.09}}}, "gap_eV": {"r²SCAN+rVV10": 1.99, "HSE06": 2.75}}}, "changes": {"from": "AlN, stress-free", "the barrier to uniform reversal by the layered hexagonal structure, in meV per formula unit": {"r²SCAN+rVV10": -101.9, "r²SCAN": -102.0, "PBEsol": -99.7, "LDA": -99.4, "HSE06": -105.4, "methods_agree_on_the_sign": "yes"}, "the barrier on the lowest free path found, in meV per formula unit": {"r²SCAN+rVV10": -33.7, "r²SCAN": -34.0, "PBEsol": -36.5, "LDA": -36.1, "HSE06": -37.8, "methods_agree_on_the_sign": "yes"}, "the polarisation that reverses by the layered hexagonal structure, in μC/cm²": {"r²SCAN+rVV10": -26.7, "r²SCAN": -26.0, "PBEsol": -27.2, "LDA": -28.8, "methods_agree_on_the_sign": "yes"}}, "r²SCAN+rVV10_structure_at_the_top_by_the_layered_hexagonal_structure": {"cell_A": [[10.354, 0.0, 0.0], [0.0, 11.956, 0.0], [0.0, 0.0, 8.848]], "fractional_positions": {"Al": "0.9943 0.0119 0.9983; 0.1588 0.2432 0.9781; 0.9926 0.0081 0.4541; 0.1591 0.2473 0.4694; 0.0028 0.1685 0.7217; 0.1613 0.4038 0.7245; 0.9982 0.6648 0.2346; 0.9970 0.4955 0.4790; 0.9932 0.6574 0.7133; 0.3303 0.1716 0.2340; 0.5019 0.4103 0.2209; 0.5021 0.2496 0.4824; 0.4995 0.9264 0.2308; 0.5036 0.9345 0.7172; 0.8359 0.2442 0.9535; 0.6741 0.9982 0.4754; 0.8365 0.2437 0.4934; 0.6694 0.1670 0.7181; 0.8326 0.4117 0.7182; 0.6668 0.4937 0.9518; 0.8363 0.9139 0.2253; 0.6690 0.4934 0.4964; 0.8376 0.7488 0.4766; 0.6830 0.6614 0.7259", "Zn": "0.0029 0.1678 0.2264; 0.1670 0.4067 0.2216; 0.1725 0.9411 0.2265; 0.1684 0.9457 0.7226; 0.3296 0.0100 0.9721; 0.3321 0.0157 0.4759; 0.3245 0.1662 0.7117; 0.5015 0.4160 0.7273; 0.3324 0.4875 0.9667; 0.3141 0.6526 0.7254; 0.6716 0.9995 0.9736; 0.8372 0.7535 0.9723", "Zr": "0.0019 0.4960 0.9702; 0.1573 0.7681 0.9645; 0.1593 0.7637 0.4814; 0.4928 0.2495 0.9541; 0.5053 0.7601 0.9568; 0.3307 0.6575 0.2142; 0.3318 0.4809 0.4824; 0.5081 0.7539 0.4879; 0.6663 0.1583 0.2243; 0.8296 0.4094 0.2330; 0.6781 0.6631 0.2177; 0.8383 0.9188 0.7322", "N": "0.9851 0.0021 0.2275; 0.1671 0.2443 0.2261; 0.9943 0.1673 0.4898; 0.1477 0.4098 0.4869; 0.9937 0.0122 0.7229; 0.1562 0.2498 0.7200; 0.9942 0.1696 0.9571; 0.1638 0.4035 0.9577; 0.9965 0.5061 0.2290; 0.1567 0.7394 0.2232; 0.9918 0.6569 0.4731; 0.1491 0.9290 0.4702; 0.9932 0.4963 0.7195; 0.1481 0.7404 0.7213; 0.9959 0.6662 0.9739; 0.1513 0.9351 0.9777; 0.3505 0.0117 0.2352; 0.4988 0.2516 0.2255; 0.3333 0.1951 0.4592; 0.5179 0.4096 0.4609; 0.3452 0.9998 0.7118; 0.5120 0.2469 0.7150; 0.3205 0.1764 0.9872; 0.5105 0.4222 0.9860; 0.3405 0.4885 0.2297; 0.5069 0.7584 0.2219; 0.3343 0.6642 0.4689; 0.5155 0.9201 0.4748; 0.3232 0.4878 0.7191; 0.5326 0.7597 0.7219; 0.3329 0.6728 0.9763; 0.5017 0.9258 0.9715; 0.6701 0.9846 0.2414; 0.8345 0.2444 0.2245; 0.6720 0.1661 0.4759; 0.8325 0.4119 0.4825; 0.6650 0.0092 0.7059; 0.8300 0.2519 0.7204; 0.6769 0.1679 0.9666; 0.8238 0.4069 0.9672; 0.6584 0.4929 0.2250; 0.8468 0.7523 0.2431; 0.6788 0.6553 0.4751; 0.8355 0.9129 0.4715; 0.6784 0.5018 0.7219; 0.8387 0.7377 0.7056; 0.6751 0.6542 0.9691; 0.8412 0.9186 0.9827"}}, "run_times": ["one route's r²SCAN+rVV10 relaxations and elastic bands in our DFT code, with starts and steps from PET-MAD (96 atoms): 1,380 s on 8 vCPUs (Intel Xeon).", "a search for paths with PET-MAD, and its r²SCAN+rVV10 saddles in our DFT code, 2 runs (96 atoms): 2,235 to 6,488 s each on 16 vCPUs (Intel Xeon 6975P-C, Intel Xeon Platinum 8259CL).", "r²SCAN+rVV10 single points in our DFT code, with a search for lower electronic states and Bader charges (96 atoms): 514 s on 16 vCPUs (Intel Xeon 6975P-C).", "the phases, bands and saddle relaxed again in r²SCAN, in our DFT code, with steps from PET-MAD (96 atoms): 1,213 s on 8 vCPUs (Intel Xeon).", "r²SCAN single points in our DFT code, with a search for lower electronic states (96 atoms): 397 s on 16 vCPUs (Intel Xeon).", "the phases, bands and saddle relaxed again in PBEsol, in our DFT code, with steps from PET-MAD (96 atoms): 502 s on 8 vCPUs (AMD EPYC).", "PBEsol single points in our DFT code, with a search for lower electronic states (96 atoms): 41 s on 16 vCPUs (AMD EPYC).", "the phases, bands and saddle relaxed again in LDA, in our DFT code, with steps from PET-MAD (96 atoms): 473 s on 8 vCPUs (AMD EPYC).", "LDA single points in our DFT code, with a search for lower electronic states (96 atoms): 77 s on 16 vCPUs (AMD EPYC 9755).", "HSE06 single points in our DFT code, with a search for lower electronic states (96 atoms): 3,339 s on 16 vCPUs (Intel Xeon).", "r²SCAN+rVV10 single points in our DFT code, with a search for lower electronic states and Berry phases (96 atoms): 486 s on 16 vCPUs (Intel Xeon Platinum 8375C).", "r²SCAN single points in our DFT code, with a search for lower electronic states and Berry phases (96 atoms): 426 s on 16 vCPUs (Intel Xeon).", "PBEsol single points in our DFT code, with a search for lower electronic states and Berry phases (96 atoms): 114 s on 16 vCPUs (AMD EPYC).", "LDA single points in our DFT code, with a search for lower electronic states and Berry phases (96 atoms): 113 s on 16 vCPUs (Intel Xeon)."]}